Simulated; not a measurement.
{"formula": "LiCo5S8", "space_group": "F-43m", "property": "Bader charges", "method": {"name": "r²SCAN, with Bader's analysis of the density", "program": "our DFT code", "known_error": "In our tests on over 100 crystals, our DFT code's and VASP's mean charges of an element differed by 0.01 e in the median, and by about 0.3 e at most, in perchlorates, where our DFT code's match a calculation with all the electrons."}, "notes": ["Sites are numbered by element in the order of the structure's list, and are given only where an element's atoms differ by 0.05 e or more.", "A Bader charge is not an oxidation state: in a salt it's usually smaller, and in an alloy it also counts how the atoms share the space.", "Our own script averages the atoms' charges, and gives any maximum of the density on a bond between two like atoms of a non-metal or metalloid to those atoms.", "Electrons between the atoms, as in an electride, count as an atom's unless the density has a maximum there.", "The remaining notes are on the crystal's structure and ground state.", "Without a U, r²SCAN can turn an insulating sulfide or selenide with moments into a metal, as r²SCAN did GaV₄S₈ in our tests, though most such metals had no gap in HSE06 either.", "r²SCAN can give a metal moments that are too large, or that the real one lacks, and can choose the wrong order."], "caution": "The crystal's structure or ground state is in some doubt; see the notes after the results.", "values": {"mean_charges_e": {"Li": 0.86, "Co": 0.81, "S": -0.62}, "charges_of_unlike_sites_e": {"Co1": 0.86, "Co2": 0.8}, "mean_basin_volumes_Å3": {"Li": 3.3, "Co": 9.9, "S": 20.3}}, "structure": {"cell": {"a": 9.505}, "sites": [["Li", "4a", 0, 0, 0], ["Co", "4c", 0.25, 0.25, 0.25], ["Co", "16e", 0.627, 0.627, 0.627], ["S", "16e", 0.3861, 0.3861, 0.3861], ["S", "16e", 0.8597, 0.8597, 0.8597]], "relaxed_in": "r²SCAN", "starting_structure": "a calculated one from the Alexandria database"}, "ground_state": {"method": "r²SCAN", "program": "our DFT code", "energy_above_hull_meV_per_atom": 25, "magnetic_order": "ferromagnetic"}, "notes_on_the_results": {"notes": ["The remaining notes are on the crystal's structure and ground state.", "The Co ions lie on a symmetry axis and, by a rough count from the net moment, may have their d level partly filled. Uniform strains that split it led to no clearly lower state, but no run started from a Jahn–Teller distortion that alternates from ion to ion. So r²SCAN could have missed a gap that needs such a distortion, or an order of the orbitals or charges.", "The ground state's Fermi level lies about 0.3 eV below a gap of about 0.4 eV, with 1 hole between them for every 14 atoms."]}, "run_times": {"this_property": ["Our DFT code, r²SCAN single point with Bader charges (14 atoms, 8×8×8 k-mesh, spin-polarised): 39 s on 16 vCPUs (Intel Xeon)."]}}